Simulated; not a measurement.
{"formula": "LiFePuO6", "space_group": "P4_2nm", "property": "magnetic ground state among collinear orders", "method": {"name": "r²SCAN", "program": "dft", "known_error": "On compounds of Ce, Yb and the actinides in our tests, it told rightly whether a magnet has a net moment or is an antiferromagnet in 29 of 41, and gave moments to 30 of 43 that have no magnetic order."}, "notes": ["The moments are spins alone, and a site's is that within a sphere whose radius is about 0.4 of its atom's shortest bond.", "A label such as O1 counts that element's sites, in the structure's order.", "The values with spin–orbit coupling rest on a further run, with no atom moved and the spins started along c. All the others leave it out. A small change in an actinide's spin doesn't show that the coupling matters little.", "A partly filled 5f shell has several states in r²SCAN, and a calculation can end in one that is up to 0.1 eV per atom above the lowest, with another gap and another ranking of the magnetic orders.", "The moments on plutonium are the spins alone, without the orbital moment, which opposes the spin and is usually as large or larger. The real moments on plutonium, and their order, may be quite different, or they may vanish.", "r²SCAN puts the filled 5f levels of plutonium too high and the empty ones too low, so the real gap may be much wider than r²SCAN's, as it was by 1.5 to 2 eV in our tests of three dioxides.", "With spin–orbit coupling a gap in r²SCAN is usually too narrow, so it needn't be nearer the real one than the gap without."], "caution": "Some of these results are doubtful; see the notes after them.", "structure": {"cell": {"a": 4.871, "c": 8.69}, "sites": [["Li", "2a", 0, 0, 0], ["Fe", "2a", 0, 0, 0.3143], ["Pu", "2a", 0, 0, 0.661], ["O", "4c", 0.1779, 0.1779, 0.4859], ["O", "4c", 0.1894, 0.1894, 0.8176], ["O", "4c", 0.183, 0.183, 0.174]], "relaxed_in": "r²SCAN", "starting_structure": "a calculated one from the Alexandria database"}, "values": {"magnetic_order": "antiferromagnetic", "kind_of_order_is_decided_in_this_method": true, "net_moment_μB_per_formula_unit": 0.0, "site_moments_μB": {"Fe": [2.84, -2.84], "Pu": [1.23, -1.23], "O1": [0.07, -0.07], "O2": [0.06, -0.06], "O3": [0.19, -0.19]}, "with_spin_orbit": {"sizes_of_spin_moments_μB": {"Fe": 2.85, "Pu": 1.14, "O": {"from": 0.04, "to": 0.18}}}, "without_it_on_the_same_k_points": {"sizes_of_spin_moments_μB": {"Fe": 2.84, "Pu": 1.23, "O": {"from": 0.06, "to": 0.19}}}, "list_of_orders": [{"order": "the ground state's order (spins opposed in none of the Fe–Pu pairs at 3.01 Å, half at 3.69 Å, all of the Fe–Fe pairs at 4.87 Å and all of the Fe–Pu pairs at 5.68 Å)", "energy_meV_per_magnetic_atom": -5.7}, {"order": "parallel spins", "energy_meV_per_magnetic_atom": 0}, {"order": "spins opposed in all of the Fe–Pu pairs at 3.01 Å, half at 3.69 Å, all of the Fe–Fe pairs at 4.87 Å and none of the Fe–Pu pairs at 5.68 Å", "energy_meV_per_magnetic_atom": 7.2}]}, "ground_state": {"method": "r²SCAN", "program": "dft", "energy_above_hull_meV_per_atom": 91}, "notes_on_the_results": {"notes": ["By their coarse meshes of k-points, the list's energies can be several meV off.", "Spins are parallel out to 3.01 Å, and opposed in half of the Fe–Pu pairs at 3.69 Å and in all of the Fe–Fe pairs at 4.87 Å.", "This is the lowest state found from 20 collinear starts. The list's distances and energies, per Fe or Pu atom, are from rougher runs with fewer k-points, on the structure relaxed from parallel spins. With the full k-points, and relaxed only where that promised a gain, this state lies 5.7 meV per Fe or Pu atom below parallel spins. Relaxing this order promised next to no gain, so its structure is the one to which the parallel start relaxed. The list leaves out further states, from +7.5 up.", "The ground state's band edges weren't searched for again with spin–orbit coupling, so its gap with that may be too wide."]}}